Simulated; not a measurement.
{"formula": "CuMg(SO4)2", "space_group": "P2_1/c", "property": "magnetic ground state among collinear orders", "method": {"name": "r²SCAN+U (U = 3 eV on Cu)", "program": "dft", "known_error": "It can choose the wrong order, or give one to a crystal that really has none, and on three antiferromagnets of divalent Cu in our tests, r²SCAN with a U made the strongest coupling 1.3 to 1.9 times the measured one. Its competing phases and elements may have used one too. Put on one zero, their energies agreed within 0.13 meV per atom in nine of ten, but about one magnetic run in fifty ended in another state."}, "notes": ["The moments are spins alone, and a site's is that within a sphere whose radius is about 0.4 of its atom's shortest bond.", "A label such as O2 counts that element's sites, in the structure's order.", "In our tests on ten oxides and oxychlorides of divalent Cu, the gap in r²SCAN with a U missed measured ones by 0.4 eV on average, and was from 1.0 too narrow to 0.4 too wide."], "caution": "Some of these results are doubtful; see the notes after them.", "structure": {"cell": {"a": 4.876, "b": 8.424, "c": 7.923, "beta": 121.84}, "sites": [["Cu", "2a", 0, 0, 0], ["Mg", "2d", 0.5, 0, 0.5], ["S", "4e", 0.1872, 0.1823, 0.7274], ["O", "4e", 0.1249, 0.638, 0.9444], ["O", "4e", 0.1922, 0.1382, 0.2444], ["O", "4e", 0.2393, 0.121, 0.9166], ["O", "4e", 0.4552, 0.1298, 0.7074]], "relaxed_in": "r²SCAN+U (U = 3 eV on Cu)", "starting_structure": "a calculated one from the Open Quantum Materials Database"}, "values": {"magnetic_order": "antiferromagnetic", "kind_of_order_is_decided_in_this_method": true, "net_moment_μB_per_formula_unit": 0.0, "site_moments_μB": {"Cu": [0.75, -0.75], "O2": [0.04, -0.04]}, "list_of_orders": [{"order": "the ground state's order (spins opposed in none of the Cu–Cu pairs at 4.88 Å, all at 5.78 Å and none at 6.77 Å)", "energy_meV_per_magnetic_atom": -6.5}, {"order": "spins opposed in all of the Cu–Cu pairs at 4.88 Å, all at 5.78 Å and all at 6.77 Å", "energy_meV_per_magnetic_atom": -6.5}, {"order": "spins opposed in none of the Cu–Cu pairs at 4.88 Å, half at 5.78 Å and all at 6.77 Å", "energy_meV_per_magnetic_atom": -3.4}, {"order": "spins opposed in none of the Cu–Cu pairs at 4.88 Å, half at 5.78 Å and none at 6.77 Å", "energy_meV_per_magnetic_atom": -3.3}, {"order": "parallel spins", "energy_meV_per_magnetic_atom": 0}]}, "ground_state": {"method": "r²SCAN+U", "program": "dft", "energy_above_hull_meV_per_atom": 0}, "notes_on_the_results": {"notes": ["By their coarse meshes of k-points, the list's energies can be several meV off.", "Spins are parallel out to 4.88 Å, and opposed in all of the Cu–Cu pairs at 5.78 Å and in all at 6.07 Å. The spins form alternating (010) layers, 4.2 Å apart.", "This is the lowest state found from nine collinear starts. The list's distances and energies, per Cu, are from rougher runs with fewer k-points, on the structure relaxed from parallel spins. With the full k-points, and relaxed only where that promised a gain, this state lies 6.5 meV per Cu below parallel spins. Relaxing this order promised next to no gain, so its structure is the one to which the parallel start relaxed. The list leaves out further states, from −3.3 up.", "The electrons with a U may settle in several states, and this is the lowest that a search found in this cell."]}}